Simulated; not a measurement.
{"formula": "Ca2LaPd2", "space_group": "P2_1/m", "property": "relaxed structure and formation energy", "method": {"name": "r²SCAN", "program": "dft", "known_error": "On alloys and other crystals with few anions or none in our tests, it missed measured formation enthalpies by 0.05 eV per atom and volumes by 1.5% on average. Its competing phases and elements may have used any of our builds. Put on one zero, their energies agreed within 0.13 meV per atom in nine of ten, but about one magnetic run in fifty ended in another state."}, "notes": ["A learned potential took the relaxation's first steps, and DFT finished it. No distortion of lower symmetry was looked for, except any that an order of spins or orbitals brings, so the crystal may be unstable against one.", "The hull is built from a list of measured and predicted phases of these elements, in the same method. Most of those were relaxed by a learned potential and then loosely by DFT, which in a few left the potential's cell as it was.", "In our tests the cohesive energies of 22 transition metals missed by 0.4 eV per atom on average, and a compound carries its elements' errors in proportion.", "The states at the Fermi level are averaged over about 0.1 eV.", "A label such as Ca1 counts that element's sites, in the structure's order.", "The formation energy is relative to fcc Ca, double hcp La and fcc Pd (ferromagnetic in r²SCAN, unlike the real metal; the moments lower that metal by about 10 meV per Pd atom).", "Our list of phases has no other structure of this formula, so none was compared."], "structure": {"cell": {"a": 5.774, "b": 4.506, "c": 10.972, "beta": 96.1}, "sites": [["Ca", "2e", 0.1132, 0.25, 0.3802], ["Ca", "2e", 0.2445, 0.25, 0.0354], ["La", "2e", 0.3959, 0.25, 0.7107], ["Pd", "2e", 0.6386, 0.25, 0.4722], ["Pd", "2e", 0.7593, 0.25, 0.1455]], "relaxed_in": "r²SCAN", "before_relaxation": {"source": "a calculated one from the Alexandria database", "space_group": "P2_1/m", "cell": {"a": 5.806, "b": 4.508, "c": 11.022, "beta": 96.24}, "sites": [["Ca", "2e", 0.1121, 0.25, 0.3802], ["Ca", "2e", 0.2466, 0.25, 0.0374], ["La", "2e", 0.3985, 0.25, 0.7113], ["Pd", "2e", 0.6397, 0.25, 0.4715], ["Pd", "2e", 0.7627, 0.25, 0.1449]]}}, "values": {"formation_energy_eV_per_atom": -0.598, "energy_above_hull_meV_per_atom": 65, "cohesive_energy_eV_per_atom": 3.86, "band_gap_eV": 0.0, "states_at_fermi_level_per_eV_per_atom": 0.57, "unenhanced_sommerfeld_coefficient_mJ_per_K2_per_mol_of_atoms": 1.33, "density_g_per_cm3": 5.05, "volume_Å3_per_atom": 28.39, "magnetic_order": "none", "dimensions_of_bonding": 3, "is_polar": false, "nearest_neighbours_Å": {"Pd–Pd": 2.87, "La–Pd": 2.94, "Ca–Pd": 3.0}, "neighbours": {"Ca1": "5 Pd at 3.02 to 3.11 Å, 5 La (2 at 3.75, 1 at 3.81 and 2 at 3.83 Å) and 2 Ca at 3.80 Å", "Ca2": "4 Pd (2 at 3.00, 1 at 3.09 and 1 at 3.17 Å) and 2 Ca at 3.63 Å", "La": "5 Pd (2 at 2.94, 2 at 3.01 and 1 at 3.10 Å) and 6 Ca at 3.75 to 3.83 Å", "Pd1": "2 Pd at 2.87 Å, 3 La (2 at 3.01 and 1 at 3.10 Å) and 4 Ca (1 at 3.02, 2 at 3.04 and 1 at 3.09 Å)", "Pd2": "2 La at 2.94 Å and 5 Ca at 3.00 to 3.17 Å"}, "lowest_mixture_of_other_formulas": [{"formula": "Ca7Pd3", "space_group": "Pnma", "share_of_atoms": 0.4, "formation_energy_eV_per_atom": -0.503, "structure_is_by_analogy": true}, {"formula": "LaPd", "space_group": "Cmcm", "share_of_atoms": 0.4, "formation_energy_eV_per_atom": -0.844, "structure_is_from": "the Materials Project"}, {"formula": "Ca3Pd2", "space_group": "R-3", "share_of_atoms": 0.2, "formation_energy_eV_per_atom": -0.621, "structure_is_from": "the Materials Project"}], "energy_above_that_mixture_meV_per_atom": 65}, "notes_on_the_results": {"notes": ["No lower state came from starting with parallel spins."]}, "run_times": {"relaxation_and_ground_state": ["The learned potential PET-MAD, first guess at the structure, which DFT may not use (10 atoms): 12 s on 4 vCPUs (AMD EPYC).", "r²SCAN single point, 2 runs (10 atoms): 12 s (120 k-points, light settings) and 46 s (36 k-points, spin-polarised) on 4 vCPUs (AMD EPYC).", "r²SCAN single point, 3 runs (10 atoms): from 9 s to 24 s (both of those: 120 k-points, spin-polarised, light settings) on 16 vCPUs, summing to 49 s.", "r²SCAN relaxation (10 atoms, 144 k-points, 5 steps): 16 s on 16 vCPUs (AMD EPYC).", "r²SCAN single point with band energies (10 atoms, 168 k-points, bands at 226 k-points): 29 s on 16 vCPUs (Intel Xeon).", "Together these used 30 vCPU-minutes."]}}